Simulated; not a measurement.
{"material": "amorphous Si₅₇Ba₂₅Al₁₂B₆ oxynitride with 57% N", "nominal_atomic_percent": {"Al": 5.24, "B": 2.62, "Ba": 10.91, "N": 32.13, "O": 24.24, "Si": 24.87}, "how_its_cells_were_made": "The learned potential PET-MAD-S 1.6 cooled 6 melts of about 99 atoms (starting temperature 4000 to 4400 K) at 110 to 120 K/ps, with its pressure corrected to DFT's, to 45% of their starting temperature, and then to 300 K in a few ps. VASP, in r²SCAN+rVV10 without spin, then relaxed each glass's atoms and volume at 0 K. Springs kept the hot anions from pairing. So fast a quench leaves more disorder than a real glass has, and the composition may really crystallise or unmix.", "caution": "Some of these results are doubtful; see the notes after them.", "cell": "Number 2 of 6. One cell's values scatter about the glass's.", "atoms_in_the_cell": {"Al": 5, "B": 2, "Ba": 11, "N": 31, "O": 23, "Si": 24}, "structure": {"method": "A learned potential's quench, last relaxed in r²SCAN+rVV10 by our DFT code.", "cubic_cell_side_angstrom": 11.049, "positions_angstrom": {"Al": [[9.81, 9.22, 9.23], [10.31, 2.54, 1.42], [4.11, 8.01, 8.69], [8.53, 10.91, 0.69], [8.86, 4.88, 10.96]], "B": [[0.58, 5.17, 2.05], [6.5, 10.64, 2.51]], "Ba": [[3.91, 4.99, 6.68], [1.28, 7.03, 4.49], [0.95, 0.92, 7.47], [7.01, 2.6, 1.78], [7.96, 1.25, 5.98], [0.49, 0.77, 3.85], [3.87, 4.31, 2.25], [9.95, 8.55, 2.25], [0.66, 3.85, 9.66], [6.1, 7.65, 0.54], [7.38, 8.52, 5.99]], "N": [[1.18, 9.79, 6.03], [9.34, 3.6, 3.21], [6.22, 4.33, 7.46], [8.73, 5.91, 7.34], [1.82, 6.32, 9.58], [5.79, 0.43, 3.28], [7.72, 0.76, 10.34], [10.52, 1.32, 9.47], [3.26, 8.1, 2.64], [1.83, 5.69, 2.37], [7.33, 9.92, 1.72], [3.26, 4.08, 10.06], [3.75, 6.49, 0.54], [3.26, 1.86, 2.61], [7.54, 5.3, 9.75], [7.95, 2.56, 8.58], [1.02, 7.71, 0.78], [0.79, 1.32, 0.95], [2.66, 8.1, 7.62], [4.31, 1.63, 5.34], [5.73, 2.81, 9.81], [3.39, 1.33, 10.66], [9.99, 7.87, 5.79], [10.0, 10.07, 10.9], [9.24, 3.13, 11.05], [10.03, 6.1, 10.18], [5.79, 0.62, 7.98], [3.95, 8.59, 5.32], [4.17, 9.66, 9.72], [2.86, 10.5, 1.17], [0.64, 6.08, 7.14]], "O": [[4.49, 6.38, 9.07], [3.83, 6.04, 4.38], [10.49, 5.94, 2.49], [9.94, 9.99, 7.63], [9.25, 1.08, 1.81], [10.37, 2.46, 5.58], [8.15, 3.85, 5.61], [1.5, 10.66, 9.86], [8.22, 6.33, 3.68], [9.64, 10.44, 5.13], [3.62, 2.22, 8.03], [5.85, 7.42, 3.53], [3.16, 10.65, 3.81], [8.44, 8.03, 9.12], [1.01, 9.51, 3.03], [0.22, 8.11, 9.09], [6.2, 4.66, 3.25], [3.67, 10.67, 7.2], [8.15, 5.37, 1.41], [5.55, 8.8, 7.86], [6.59, 6.03, 5.58], [10.29, 5.19, 5.2], [0.36, 4.0, 1.38]], "Si": [[6.61, 6.01, 3.93], [2.55, 1.2, 1.22], [8.68, 6.41, 9.03], [4.94, 10.22, 8.32], [2.76, 9.21, 6.31], [2.43, 7.02, 1.48], [4.21, 7.59, 4.03], [3.04, 10.64, 10.54], [4.37, 1.22, 6.92], [0.46, 7.05, 10.44], [10.52, 9.44, 6.13], [10.18, 6.32, 6.44], [6.83, 3.94, 8.95], [7.44, 4.99, 6.57], [9.04, 5.22, 2.75], [4.0, 2.64, 9.72], [4.18, 0.91, 3.76], [3.37, 5.75, 10.14], [6.7, 1.49, 9.23], [1.36, 7.17, 8.16], [9.0, 1.94, 9.85], [0.16, 0.28, 10.67], [9.65, 3.72, 4.89], [2.57, 9.66, 2.62]]}}, "density": {"method": "The volume that VASP's r²SCAN+rVV10 gave after the learned potential's quench.", "known_error": "It was 4% from the measured density (root mean square) in 45 oxide glasses and dense films.", "g_per_cm3": 3.87}, "thermal_conductivity": {"method": "Calculated by the harmonic theory of Allen and Feldman, in r²SCAN+rVV10 without spin, by our plane-wave PAW DFT code. That relaxed the cell's atoms again at its volume, to 0.003 eV/Å, and found its force constants by perturbation theory, at 500 eV and Γ. They were interpolated to 4×4×4 wavevectors, with the long-ranged forces of the Born charges. A mode's diffusivity sums its couplings to the others by the heat flux, and we gave that sum's delta function a Gaussian's standard deviation of 1.5 meV, which is four spacings of the lower half of the modes. The modes have Bose–Einstein statistics, and the structure is frozen at every temperature. Anharmonicity, the long free paths of sound waves, any electrons' heat and a film's interfaces are left out.", "known_error": "It usually reads low, and it failed its check on films. For about 55 bulk oxide glasses at room temperature, it gave a median 0.8 of the measured value, and 0.65 to 1.1 for eight in ten. About a quarter of those were measured as diffusivities, which we multiplied by our own heat capacities. For 19 oxide and nitride films the median was 0.8 too, but that range was 0.5 to 1.6, and it predicted the changes between one laboratory's films no better than assuming none. In–Zn and In–Ga–Zn oxides read 0.45 to 0.75, and no oxide of Hf or Zr could be checked. Other temperatures are nearly unchecked, and the cold values can be much lower still, as Si₃N₄'s was at 100 K.", "at_300_k_w_per_m_k": 0.699, "along_x_y_and_z_at_300_k_w_per_m_k": [0.685, 0.665, 0.748], "by_temperature_w_per_m_k": {"100 K": 0.318, "150 K": 0.459, "200 K": 0.564, "250 K": 0.642, "300 K": 0.699, "400 K": 0.776, "500 K": 0.822, "600 K": 0.851}}, "dielectric_response": {"method": "Perturbation theory in r²SCAN+rVV10 by our DFT code, on a shifted 2×2×2 mesh, with the ions' part from the harmonic modes at Γ. One soft mode can dominate that part in a cell.", "known_error": "These weren't themselves checked against measurements. In 356 oxide cells both constants were a median 2% above those of a method in VASP, whose static constant erred by about 25% against measured oxides. That one was 1.6 to 1.8 times too high for five of nine films with much La or Zr, and only 0.4 to 0.6 of the four highest measured constants, those of Nb₂O₅, SrTa₂O₆, LaLuO₃ and a bismuth borate.", "electronic_dielectric_constant": 3.56, "static_dielectric_constant": 12.2, "mean_born_charges_e": {"Al": 2.66, "B": 1.73, "Ba": 2.7, "N": -2.38, "O": -2.03, "Si": 3.08}}, "notes_on_the_results": {"caution": ["In this cell, as last relaxed in r²SCAN+rVV10 by our DFT code, boron has only two neighbours within 2 Å at 1 of 2 sites. The learned potential's fast quench often leaves such atoms, which a real glass needn't have. In r²SCAN+rVV10, cells with them typically have a harmonic mode at 1,800 to 2,100 cm⁻¹, which cells without them lack."]}, "run_times": ["r²SCAN+rVV10 relaxation, perturbation theory with a field and Allen–Feldman sums in our DFT code (96 atoms): 375 s on 16 vCPUs (AMD EPYC)."]}